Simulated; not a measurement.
{"formula": "BaSiN2", "space_group": "Cmce", "property": "point defect", "of": {"defect": "O on N's site", "site": ["N", "8f", 0, 0.1012, 0.4201]}, "method": {"name": "HSE06 supercell at one k-point, with the atoms held where r²SCAN left them after a search in PBEsol, and corrected for its size", "program": "VASP 6.6.1, with our DFT code for the band gap and the permittivities, and pydefect 0.10.1 for the correction", "known_error": "Twenty donors' levels were 0.13 eV from measured ones on average, but the eight deeper than 0.1 eV were 0.3 off and the worst 1.2."}, "notes": ["Charges from +1 to −1 were calculated, in a supercell of 64 atoms whose images lie 9.9 Å apart. There, at one mean-value k-point, away from Γ, VASP relaxed twelve defect structures with PBEsol, and then, with r²SCAN, the best at each charge that the defect held. A relaxation stops, often at its first step in the second functional, once it is predicted to gain under 4 meV more in the first or 8 meV in the second, and that gain is counted. One that runs out of steps may have up to 50 meV left. The size correction (after Kumagai and Oba) uses a static permittivity of 14.2 to 15.8 by axis. Of two sites it is on the one that is lowest at a charge of +1, by 0.18 eV in PBEsol. Its other charges were started only there, and on another site its levels may differ.", "Only the nearest neighbours are listed, so longer bonds may be left out.", "The remaining notes are on the crystal's structure and ground state.", "The gap in r²SCAN is typically 20 to 30% too narrow, by our tests."], "caution": "Some of these results are doubtful; see the notes after them.", "structure": {"cell": {"a": 5.612, "b": 11.447, "c": 7.594}, "sites": [["Ba", "8f", 0, 0.1639, 0.0639], ["Si", "8f", 0, 0.0487, 0.6402], ["N", "8e", 0.25, 0.4045, 0.25], ["N", "8f", 0, 0.1012, 0.4201]], "relaxed_in": "r²SCAN", "starting_structure": "a measured one from the Crystallography Open Database"}, "values": {"host_band_gap_eV": 4.12, "stable_charges": [1, -1], "transition_levels": [{"charges": "+1/-1", "above_valence_band_eV": 3.15, "below_conduction_band_eV": 0.97}]}, "ground_state": {"method": "r²SCAN", "program": "our DFT code", "energy_above_hull_meV_per_atom": 0, "magnetic_order": "none"}, "notes_on_the_results": {"notes": ["VASP then ran HSE06 on four of the defect's structures and on the perfect cell, with the atoms held. Those are the states that were stable in r²SCAN or might become so, and the hybrid hasn't tested any other charge. The valence-band top is the perfect cell's highest level, moved by r²SCAN's step from its k-point to the true top, and the gap of 4.1 eV is HSE06's by our DFT code.", "As the Fermi level rises through the gap, the defect's charge goes from +1 to −1. (+1/−1) lies 3.15 eV above the valence-band top and 0.97 eV below the conduction-band bottom. It takes more than one electron at once (negative U), and there the charge 0 lies 0.46 eV higher.", "Counting from the valence-band top, the study from r²SCAN's energies, in the same gap, has (+1/−1) at 3.18 eV.", "At a charge of +1, it has 2 Si at 1.78 Å, where N had 2 Si at 1.78 Å. At a charge of −1, it has 1 Si at 1.67 Å and 1 Ba at 2.52 Å, where N had 2 Si at 1.78 Å (of which 1 Si is now 3.03 Å away), and lies 0.5 Å off the site, and one Si atom has moved 0.8 Å away from the defect's site.", "HSE06 often makes so wide a gap too narrow, by a few tenths of an eV or, in the widest, by over 2 eV, so levels may lie further from one edge or both than is given, and one just inside the true gap may be missed."]}, "run_times": {"this_property": ["Our DFT code, r²SCAN single point (16 atoms, 45 k-points): 7 s on 4 vCPUs (AMD EPYC).", "Our DFT code, HSE06 single point with band energies (16 atoms, 32 k-points, bands at 4 k-points): 44 s on 16 vCPUs (AMD EPYC).", "Our DFT code, r²SCAN single point with band energies (16 atoms, 90 k-points, bands at 4 k-points): 12 s on 4 vCPUs (AMD EPYC).", "Our DFT code, r²SCAN DFPT Γ-point phonons, permittivity and Born charges with their ground state (16 atoms, 45 k-points, further k-points of its own for the field's response): 33 s on 16 vCPUs (AMD EPYC).", "pydefect, finite-size charge corrections, 20 runs: 2 to 4 s each on 4 vCPUs (AMD EPYC), summing to 58 s.", "Its runs, timed or not, include those on the perfect crystal, and the semilocal search for the defect's structures."]}}